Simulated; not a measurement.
{"material": "TaPd₂ on SiGe(001)", "family": "metallic compounds on silicon and germanium", "design": {"semiconductor": "SiGe", "face": "(001)", "contact": "TaPd2"}, "name": "TaPd₂ on SiGe(001)", "semiconductor": "SiGe", "semiconductor_face": "(001)", "contact": "TaPd2", "contact_structure": "relaxed from COD 1523675", "contact_space_group": "Immm", "spin": "none, so any magnetic order is left out", "terminating_element": null, "segregated_element": null, "method": "Periodic cells of alternating semiconductor and contact, each with two interfaces and its own orientation of the contact, which takes the strain. The learned potential PET-MAD chose each cell's endings and arrangement. Our DFT code then relaxed all but the semiconductor's middle in r²SCAN (PAW, 480 eV). A barrier joins r²SCAN's Fermi level to the bulk's HSE06 band edges through the electrostatic potential in that middle, with spin–orbit coupling in the valence edge. It and the interface energy are means of the cell's two interfaces. The interface energy is against the bulk semiconductor and the strained contact, whose strain energy is the learned potential's, at the chemical potentials given, which are in the middle of any range that is left free, and against the pure element for any added atoms. That with no reservoir has each cell at the potentials that favour it least, of those that the two crystals allow. A relaxation has settled once its forces are under 0.12 eV/Å and the next step promises under 0.03 eV, or once they are under 0.35 eV/Å and two steps have gained under 0.03 eV.", "check_against_measurements": {"summary": "This method failed its comparison with measurements on such contacts. Against published barriers of 12 compound contacts on Si and Ge, half of them sputtered nitrides and most with one reading, it was 0.30 eV off (root mean square). The difference between two contacts was 0.36 eV off, which is worse than the 0.26 eV of predicting none, and had the right sign in only 7 of 18 pairs that differ by 0.2 eV or more. Three of the nitrides, including the worst miss, had an amorphous layer at the interface, which the calculation lacks, but it fails without them too. SiGe and interface energies are unchecked. So these values are this method's, and aren't known to be a real contact's.", "properties": {}}, "notes": ["every interface is clean and at 0 K; the search lets the outer 3 to 4 Å of each crystal mix, which for a reactive metal can take up most or all of the contact, as that may be only 11 Å thick", "the search is short and can miss the lowest arrangement, and the barriers have no image lowering or band bending", "the k-mesh is shifted to leave out the zone's centre, so states at a band's very edge aren't sampled; a negative barrier means that the Fermi level lies in the band, and its size is rough", "VASP supplied the band edges' small steps from the k-mesh to the true extrema, and the spin–orbit shift", "SiGe is an ordered crystal, which stands for the alloy with equal parts"], "caution": "Some of these results are doubtful; see the notes after them.", "electron_barrier_eV": 0.73, "hole_barrier_eV": 0.3, "hse06_band_gap_eV": 1.03, "interface_energy_J_per_m2": 0.12, "interface_energy_with_no_reservoir_J_per_m2": 0.63, "values_are": "means over the cells", "cells_without_a_result": 0, "barrier_standard_error_eV": 0.07, "barrier_standard_error_is": "from the 0.14 eV by which such a contact's cells usually scatter", "chemical_potentials_against_the_elements_eV": {"Si": 0.01, "Ge": 0.01, "Ta": -0.7, "Pd": -0.34}, "cells": [{"contact_face": "(010)", "contact_strains_percent": [-1.5, -3.8], "area_angstrom2": 46.1, "formula": "Ge24Pd31Si27Ta11", "electron_barrier_eV": 0.66, "hole_barrier_eV": 0.37, "interface_energy_J_per_m2": 0.13, "rough_electron_barriers_at_the_semiconductors_upper_and_lower_faces_from_the_field_in_its_middle_eV": [0.74, 0.59], "depth_of_the_deepest_atom_whose_bonding_differs_from_the_bulks_angstrom": 4.0, "k_mesh": [6, 4, 1], "largest_force_eV_per_angstrom": 0.077, "relaxation_settled": true, "thickest_mixed_layer_angstrom": 2.6, "contact_atoms": 42, "contact_atoms_over_3.6_angstrom_from_the_semiconductors": 16, "structure_from_the_learned_potential": {"lattice_angstrom": [[3.921, 3.921, 0.0], [-7.841, 3.921, 0.0], [-2.049, -0.556, 36.383]], "species": ["Ta", "Ta", "Pd", "Pd", "Pd", "Pd", "Si", "Si", "Si", "Pd", "Pd", "Pd", "Pd", "Pd", "Ge", "Ge", "Ge", "Si", "Si", "Si", "Ge", "Ge", "Ge", "Si", "Si", "Si", "Ge", "Ge", "Ge", "Si", "Si", "Si", "Ge", "Ge", "Ge", "Si", "Si", "Si", "Ge", "Ge", "Ge", "Si", "Si", "Si", "Ge", "Ge", "Ge", "Si", "Si", "Si", "Ge", "Ge", "Ge", "Si", "Si", "Si", "Ge", "Ge", "Ge", "Pd", "Pd", "Si", "Si", "Pd", "Pd", "Pd", "Pd", "Ta", "Si", "Pd", "Pd", "Ta", "Pd", "Ta", "Pd", "Ta", "Ta", "Pd", "Pd", "Pd", "Pd", "Ta", "Ta", "Pd", "Pd", "Pd", "Pd", "Ta", "Ta", "Pd", "Pd", "Pd", "Pd"], "cartesian_positions_angstrom": [[-5.883, 4.31, -14.518], [-3.929, 6.285, -14.484], [-1.982, 4.41, -14.509], [-3.945, 2.407, -14.484], [0.002, 2.381, -14.422], [2.029, 4.359, -14.322], [-0.009, 4.374, -13.088], [-2.052, 2.588, -12.995], [0.122, 0.355, -12.489], [1.94, 2.143, -12.398], [-2.14, 6.381, -12.359], [-3.836, 4.148, -12.304], [1.777, 4.711, -11.395], [-1.137, 4.044, -11.096], [-3.942, 5.796, -10.526], [0.112, 1.994, -10.445], [-3.968, 2.486, -10.417], [-1.985, 5.88, -9.083], [-1.964, 1.996, -9.091], [-5.832, 5.868, -9.011], [-1.939, 3.938, -7.634], [-5.892, 3.901, -7.628], [1.96, 3.943, -7.657], [-3.919, 3.915, -6.252], [-0.013, 0.005, -6.247], [0.014, 3.925, -6.247], [-3.921, 5.881, -4.852], [0.0, 1.96, -4.852], [-3.921, 1.96, -4.852], [-1.96, 1.96, -3.465], [-1.96, 5.881, -3.465], [1.96, 1.96, -3.465], [-1.96, 3.921, -2.079], [-5.881, 3.921, -2.079], [1.96, 3.921, -2.079], [0.0, 0.0, -0.693], [0.0, 3.921, -0.693], [-3.921, 3.921, -0.693], [0.0, 1.96, 0.693], [-3.921, 1.96, 0.693], [-3.921, 5.881, 0.693], [-1.96, 5.881, 2.079], [1.96, 1.96, 2.079], [-1.96, 1.96, 2.079], [-5.881, 3.921, 3.465], [1.96, 3.921, 3.465], [-1.96, 3.921, 3.465], [0.0, 3.921, 4.852], [-3.921, 3.921, 4.852], [0.0, 0.0, 4.852], [-3.859, 1.976, 6.292], [-3.903, 5.87, 6.232], [-0.07, 1.95, 6.218], [1.906, 2.003, 7.524], [-1.944, 5.856, 7.605], [-1.91, 1.963, 7.815], [-5.984, 4.004, 8.871], [1.866, 3.793, 9.066], [-0.838, 3.324, 9.641], [-2.03, 5.536, 9.928], [-3.161, 1.932, 10.195], [-3.976, 4.153, 10.169], [-3.955, 7.72, 10.515], [1.842, 3.817, 11.818], [-5.87, 3.777, 11.862], [-0.089, 1.877, 11.851], [-3.993, 5.778, 11.951], [-2.057, 3.769, 12.074], [-0.152, 5.755, 12.407], [-0.084, 3.782, 13.926], [-2.061, 1.826, 13.932], [-5.968, 5.78, 13.92], [-4.021, 3.806, 13.956], [-4.028, 7.761, 13.94], [-2.072, 5.772, 13.969], [-2.058, 3.8, 15.936], [-0.096, 5.757, 15.956], [1.874, 3.797, 15.925], [-0.098, 1.851, 15.92], [-4.023, 5.777, 15.926], [-5.993, 3.827, 15.936], [-5.987, 5.77, 17.911], [-4.032, 7.737, 17.926], [-2.052, 5.761, 17.917], [-4.007, 3.799, 17.916], [-0.096, 3.802, 17.923], [-2.052, 1.842, 17.923], [-2.034, 3.794, 19.891], [-0.078, 5.756, 19.891], [1.853, 3.799, 19.93], [-0.097, 1.85, 19.947], [-4.027, 5.765, 19.881], [-5.986, 3.807, 19.893]]}, "structure_relaxed_in_r2scan": {"lattice_angstrom": [[3.921, 3.921, 0.0], [-7.841, 3.921, 0.0], [-2.089, -0.545, 36.415]], "species": ["Ta", "Ta", "Pd", "Pd", "Pd", "Pd", "Si", "Si", "Si", "Pd", "Pd", "Pd", "Pd", "Pd", "Ge", "Ge", "Ge", "Si", "Si", "Si", "Ge", "Ge", "Ge", "Si", "Si", "Si", "Ge", "Ge", "Ge", "Si", "Si", "Si", "Ge", "Ge", "Ge", "Si", "Si", "Si", "Ge", "Ge", "Ge", "Si", "Si", "Si", "Ge", "Ge", "Ge", "Si", "Si", "Si", "Ge", "Ge", "Ge", "Si", "Si", "Si", "Ge", "Ge", "Ge", "Pd", "Pd", "Si", "Si", "Pd", "Pd", "Pd", "Pd", "Ta", "Si", "Pd", "Pd", "Ta", "Pd", "Ta", "Pd", "Ta", "Ta", "Pd", "Pd", "Pd", "Pd", "Ta", "Ta", "Pd", "Pd", "Pd", "Pd", "Ta", "Ta", "Pd", "Pd", "Pd", "Pd"], "cartesian_positions_angstrom": [[-5.842, 4.3, -14.565], [-3.906, 6.274, -14.492], [-1.96, 4.413, -14.512], [-3.92, 2.408, -14.504], [0.06, 2.364, -14.436], [2.09, 4.36, -14.326], [0.056, 4.347, -13.131], [-2.029, 2.608, -13.009], [0.176, 0.485, -12.506], [2.055, 2.19, -12.405], [-2.239, 6.446, -12.362], [-3.847, 4.11, -12.293], [1.81, 4.747, -11.416], [-1.122, 4.135, -11.171], [-3.966, 5.732, -10.491], [0.066, 2.05, -10.447], [-3.967, 2.475, -10.376], [-2.008, 5.883, -9.054], [-1.989, 1.954, -9.054], [-5.868, 5.847, -8.992], [-1.948, 3.92, -7.635], [-5.902, 3.894, -7.601], [1.948, 3.92, -7.633], [-3.916, 3.914, -6.244], [-0.022, 0.001, -6.231], [0.002, 3.92, -6.235], [-3.921, 5.881, -4.852], [0.0, 1.96, -4.852], [-3.921, 1.96, -4.852], [-1.96, 1.96, -3.465], [-1.96, 5.881, -3.465], [1.96, 1.96, -3.465], [-1.96, 3.921, -2.079], [-5.881, 3.921, -2.079], [1.96, 3.921, -2.079], [0.0, 0.0, -0.693], [0.0, 3.921, -0.693], [-3.921, 3.921, -0.693], [0.0, 1.96, 0.693], [-3.921, 1.96, 0.693], [-3.921, 5.881, 0.693], [-1.96, 5.881, 2.079], [1.96, 1.96, 2.079], [-1.96, 1.96, 2.079], [-5.881, 3.921, 3.465], [1.96, 3.921, 3.465], [-1.96, 3.921, 3.465], [0.0, 3.921, 4.852], [-3.921, 3.921, 4.852], [0.0, 0.0, 4.852], [-3.846, 1.984, 6.29], [-3.904, 5.866, 6.226], [-0.064, 1.951, 6.208], [1.907, 2.009, 7.524], [-1.938, 5.817, 7.573], [-1.883, 1.997, 7.791], [-5.991, 3.982, 8.87], [1.875, 3.828, 9.055], [-0.833, 3.348, 9.644], [-2.103, 5.545, 9.893], [-3.248, 1.866, 10.255], [-3.993, 4.12, 10.181], [-3.976, 7.714, 10.544], [1.854, 3.81, 11.867], [-5.895, 3.763, 11.879], [-0.091, 1.889, 11.856], [-4.01, 5.754, 11.954], [-2.052, 3.792, 12.055], [-0.107, 5.758, 12.495], [-0.085, 3.777, 13.922], [-2.031, 1.84, 13.95], [-5.975, 5.761, 13.889], [-4.01, 3.817, 13.96], [-4.039, 7.748, 13.98], [-2.078, 5.767, 13.966], [-2.054, 3.809, 15.945], [-0.094, 5.764, 15.976], [1.864, 3.803, 15.936], [-0.101, 1.856, 15.931], [-4.026, 5.772, 15.937], [-5.991, 3.824, 15.947], [-5.985, 5.774, 17.904], [-4.033, 7.746, 17.946], [-2.057, 5.766, 17.929], [-4.015, 3.799, 17.929], [-0.097, 3.798, 17.935], [-2.054, 1.841, 17.936], [-2.039, 3.797, 19.897], [-0.09, 5.764, 19.906], [1.844, 3.811, 19.938], [-0.098, 1.866, 19.966], [-4.03, 5.769, 19.895], [-5.983, 3.817, 19.902]]}}, {"contact_face": "(001)", "contact_strains_percent": [2.3, 2.1], "area_angstrom2": 92.2, "formula": "Ge48Pd67Si54Ta24", "electron_barrier_eV": 0.75, "hole_barrier_eV": 0.29, "interface_energy_J_per_m2": 0.05, "rough_electron_barriers_at_the_semiconductors_upper_and_lower_faces_from_the_field_in_its_middle_eV": [0.64, 0.85], "depth_of_the_deepest_atom_whose_bonding_differs_from_the_bulks_angstrom": 4.1, "k_mesh": [4, 2, 1], "largest_force_eV_per_angstrom": 0.074, "relaxation_settled": true, "thickest_mixed_layer_angstrom": 1.9, "contact_atoms": 91, "contact_atoms_over_3.6_angstrom_from_the_semiconductors": 56, "structure_from_the_learned_potential": {"lattice_angstrom": [[7.841, 0.0, 0.0], [0.0, 11.762, 0.0], [3.918, -5.585, 38.549]], "species": ["Ta", "Ta", "Ta", "Ta", "Ta", "Ta", "Ta", "Ta", "Pd", "Pd", "Pd", "Pd", "Pd", "Pd", "Pd", "Pd", "Pd", "Pd", "Pd", "Pd", "Pd", "Pd", "Pd", "Pd", "Si", "Si", "Si", "Ge", "Si", "Si", "Si", "Ge", "Ge", "Ge", "Ge", "Pd", "Ge", "Si", "Si", "Si", "Si", "Si", "Si", "Ge", "Ge", "Ge", "Ge", "Ge", "Ge", "Si", "Si", "Si", "Si", "Si", "Si", "Ge", "Ge", "Ge", "Ge", "Ge", "Ge", "Si", "Si", "Si", "Si", "Si", "Si", "Ge", "Ge", "Ge", "Ge", "Ge", "Ge", "Si", "Si", "Si", "Si", "Si", "Si", "Ge", "Ge", "Ge", "Ge", "Ge", "Ge", "Si", "Si", "Si", "Si", "Si", "Si", "Ge", "Ge", "Ge", "Ge", "Ge", "Ge", "Si", "Si", "Si", "Si", "Si", "Si", "Ge", "Ge", "Ge", "Ge", "Ge", "Ge", "Si", "Si", "Si", "Si", "Si", "Si", "Ge", "Ge", "Ge", "Ge", "Ge", "Ge", "Pd", "Pd", "Si", "Si", "Si", "Si", "Si", "Si", "Pd", "Pd", "Pd", "Pd", "Pd", "Pd", "Pd", "Pd", "Pd", "Pd", "Pd", "Pd", "Pd", "Pd", "Pd", "Pd", "Ta", "Ta", "Ta", "Ta", "Ta", "Ta", "Ta", "Ta", "Pd", "Pd", "Pd", "Pd", "Pd", "Pd", "Pd", "Pd", "Pd", "Pd", "Pd", "Pd", "Pd", "Pd", "Pd", "Pd", "Ta", "Ta", "Ta", "Ta", "Ta", "Ta", "Ta", "Ta", "Pd", "Pd", "Pd", "Pd", "Pd", "Pd", "Pd", "Pd", "Pd", "Pd", "Pd", "Pd", "Pd", "Pd", "Pd", "Pd"], "cartesian_positions_angstrom": [[5.849, 7.877, -15.853], [1.983, 7.876, -15.852], [5.86, 4.926, -15.812], [1.971, 4.925, -15.812], [1.984, 1.996, -15.801], [5.847, 1.995, -15.8], [5.854, 10.816, -15.808], [1.976, 10.817, -15.808], [7.838, 6.34, -14.568], [7.838, 9.408, -14.548], [7.837, 0.58, -14.529], [7.837, 3.426, -14.461], [3.918, 3.484, -14.418], [3.917, 0.495, -14.386], [3.918, 6.413, -14.407], [3.918, 9.341, -14.381], [1.886, 7.859, -13.102], [5.948, 7.857, -13.103], [1.873, 4.916, -12.956], [5.962, 4.912, -12.955], [1.845, 10.847, -12.908], [5.99, 10.848, -12.91], [1.947, 2.022, -12.904], [5.889, 2.021, -12.905], [7.837, 6.597, -12.252], [7.838, 0.566, -12.2], [3.917, 3.86, -12.031], [7.836, 9.151, -12.06], [7.84, 3.455, -11.999], [3.917, 0.046, -12.008], [3.918, 7.871, -11.948], [3.922, 5.856, -10.56], [3.922, 9.835, -10.499], [3.922, 1.956, -10.503], [0.004, 5.388, -10.278], [7.841, 10.755, -10.347], [7.843, 1.802, -10.119], [1.863, 9.882, -9.14], [5.98, 9.881, -9.139], [2.017, 5.833, -9.048], [5.827, 5.832, -9.052], [5.781, 1.95, -8.953], [2.062, 1.95, -8.951], [1.934, 7.88, -7.731], [5.908, 7.878, -7.733], [1.99, 11.729, -7.604], [5.85, 11.73, -7.605], [5.842, 3.929, -7.597], [2.001, 3.93, -7.594], [3.92, -0.01, -6.206], [3.922, 3.92, -6.195], [3.923, 7.852, -6.312], [-0.002, 0.005, -6.25], [-0.001, 3.921, -6.247], [-0.002, 7.842, -6.28], [3.921, 1.96, -4.852], [3.921, 5.881, -4.852], [3.921, 9.802, -4.852], [0.0, 1.96, -4.852], [0.0, 5.881, -4.852], [0.0, 9.802, -4.852], [5.881, 9.802, -3.465], [5.881, 1.96, -3.465], [5.881, 5.881, -3.465], [1.96, 9.802, -3.465], [1.96, 1.96, -3.465], [1.96, 5.881, -3.465], [5.881, 0.0, -2.079], [5.881, 3.921, -2.079], [5.881, 7.841, -2.079], [1.96, 0.0, -2.079], [1.96, 3.921, -2.079], [1.96, 7.841, -2.079], [0.0, 7.841, -0.693], [0.0, 0.0, -0.693], [0.0, 3.921, -0.693], [3.921, 7.841, -0.693], [3.921, 0.0, -0.693], [3.921, 3.921, -0.693], [0.0, 9.802, 0.693], [0.0, 1.96, 0.693], [0.0, 5.881, 0.693], [3.921, 9.802, 0.693], [3.921, 1.96, 0.693], [3.921, 5.881, 0.693], [1.96, 5.881, 2.079], [1.96, 9.802, 2.079], [1.96, 1.96, 2.079], [5.881, 5.881, 2.079], [5.881, 9.802, 2.079], [5.881, 1.96, 2.079], [1.96, 7.841, 3.465], [1.96, 0.0, 3.465], [1.96, 3.921, 3.465], [5.881, 7.841, 3.465], [5.881, 0.0, 3.465], [5.881, 3.921, 3.465], [3.921, 3.921, 4.852], [3.921, 7.841, 4.852], [3.921, 0.0, 4.852], [7.841, 3.921, 4.852], [7.841, 7.841, 4.852], [7.841, 0.0, 4.852], [3.926, 5.883, 6.206], [3.924, 9.805, 6.249], [3.918, 1.96, 6.246], [7.845, 5.875, 6.245], [7.846, 9.797, 6.292], [7.838, 1.96, 6.229], [1.983, 5.914, 7.611], [5.868, 5.92, 7.614], [1.946, 1.969, 7.662], [5.887, 1.976, 7.664], [5.855, 9.806, 7.685], [1.995, 9.801, 7.689], [2.12, 3.982, 9.023], [5.717, 3.987, 9.022], [5.81, 0.029, 9.081], [2.028, 11.787, 9.084], [5.78, 7.816, 9.067], [2.054, 7.806, 9.069], [7.841, 2.595, 9.4], [7.835, 6.964, 10.236], [3.915, 0.691, 10.655], [3.911, 3.397, 10.671], [3.91, 7.148, 10.689], [7.831, 0.576, 10.728], [7.83, 4.558, 10.768], [7.836, 9.386, 10.858], [5.585, 5.226, 11.373], [2.227, 5.224, 11.382], [1.892, 11.104, 11.553], [5.924, 11.108, 11.555], [5.931, 2.283, 11.622], [1.895, 2.277, 11.626], [5.816, 8.232, 11.699], [2.003, 8.231, 11.706], [7.829, 6.672, 13.059], [7.831, 3.836, 13.033], [3.909, 0.783, 13.059], [3.91, 9.674, 13.104], [3.91, 3.715, 13.084], [3.911, 6.712, 13.106], [7.827, 9.644, 13.168], [7.829, 0.811, 13.122], [1.952, 8.167, 14.468], [5.865, 8.166, 14.468], [1.959, 5.234, 14.423], [5.841, 11.1, 14.464], [5.858, 5.233, 14.424], [1.974, 11.099, 14.464], [5.874, 2.284, 14.439], [1.942, 2.283, 14.44], [7.831, 0.811, 15.828], [3.911, 0.831, 15.803], [7.832, 3.761, 15.784], [3.91, 3.765, 15.803], [7.832, 6.698, 15.811], [3.911, 6.697, 15.826], [7.831, 9.642, 15.864], [3.911, 9.635, 15.848], [5.876, 2.296, 17.192], [1.946, 2.295, 17.193], [5.88, 5.229, 17.19], [1.943, 5.23, 17.19], [5.871, 8.165, 17.225], [1.952, 8.165, 17.226], [5.863, 11.115, 17.219], [1.96, 11.115, 17.219], [3.911, 3.764, 18.57], [7.831, 3.76, 18.571], [3.911, 6.688, 18.59], [7.831, 6.704, 18.591], [3.911, 9.633, 18.609], [7.832, 9.639, 18.609], [3.911, 0.829, 18.576], [7.831, 0.81, 18.588], [5.887, 2.295, 19.952], [1.94, 2.295, 19.952], [5.887, 5.233, 19.964], [1.94, 5.233, 19.964], [5.876, 8.169, 19.987], [1.951, 8.169, 19.987], [5.874, 11.108, 19.977], [1.953, 11.108, 19.977], [3.914, 3.764, 21.317], [7.833, 3.77, 21.368], [3.913, 6.693, 21.344], [7.834, 6.703, 21.384], [3.913, 9.638, 21.377], [7.834, 9.644, 21.376], [3.914, 0.832, 21.314], [7.834, 0.817, 21.364]]}, "structure_relaxed_in_r2scan": {"lattice_angstrom": [[7.841, 0.0, 0.0], [0.0, 11.762, 0.0], [3.915, -5.575, 38.552]], "species": ["Ta", "Ta", "Ta", "Ta", "Ta", "Ta", "Ta", "Ta", "Pd", "Pd", "Pd", "Pd", "Pd", "Pd", "Pd", "Pd", "Pd", "Pd", "Pd", "Pd", "Pd", "Pd", "Pd", "Pd", "Si", "Si", "Si", "Ge", "Si", "Si", "Si", "Ge", "Ge", "Ge", "Ge", "Pd", "Ge", "Si", "Si", "Si", "Si", "Si", "Si", "Ge", "Ge", "Ge", "Ge", "Ge", "Ge", "Si", "Si", "Si", "Si", "Si", "Si", "Ge", "Ge", "Ge", "Ge", "Ge", "Ge", "Si", "Si", "Si", "Si", "Si", "Si", "Ge", "Ge", "Ge", "Ge", "Ge", "Ge", "Si", "Si", "Si", "Si", "Si", "Si", "Ge", "Ge", "Ge", "Ge", "Ge", "Ge", "Si", "Si", "Si", "Si", "Si", "Si", "Ge", "Ge", "Ge", "Ge", "Ge", "Ge", "Si", "Si", "Si", "Si", "Si", "Si", "Ge", "Ge", "Ge", "Ge", "Ge", "Ge", "Si", "Si", "Si", "Si", "Si", "Si", "Ge", "Ge", "Ge", "Ge", "Ge", "Ge", "Pd", "Pd", "Si", "Si", "Si", "Si", "Si", "Si", "Pd", "Pd", "Pd", "Pd", "Pd", "Pd", "Pd", "Pd", "Pd", "Pd", "Pd", "Pd", "Pd", "Pd", "Pd", "Pd", "Ta", "Ta", "Ta", "Ta", "Ta", "Ta", "Ta", "Ta", "Pd", "Pd", "Pd", "Pd", "Pd", "Pd", "Pd", "Pd", "Pd", "Pd", "Pd", "Pd", "Pd", "Pd", "Pd", "Pd", "Ta", "Ta", "Ta", "Ta", "Ta", "Ta", "Ta", "Ta", "Pd", "Pd", "Pd", "Pd", "Pd", "Pd", "Pd", "Pd", "Pd", "Pd", "Pd", "Pd", "Pd", "Pd", "Pd", "Pd"], "cartesian_positions_angstrom": [[5.869, 7.875, -15.846], [1.964, 7.875, -15.846], [5.866, 4.917, -15.807], [1.967, 4.915, -15.807], [1.983, 1.983, -15.804], [5.85, 1.982, -15.805], [5.866, 10.814, -15.822], [1.967, 10.816, -15.822], [7.838, 6.354, -14.54], [7.838, 9.396, -14.527], [7.837, 0.551, -14.518], [7.838, 3.425, -14.45], [3.918, 3.507, -14.403], [3.917, 0.46, -14.395], [3.917, 6.432, -14.412], [3.917, 9.309, -14.392], [1.876, 7.861, -13.1], [5.958, 7.86, -13.101], [1.879, 4.907, -12.966], [5.957, 4.907, -12.965], [1.849, 10.845, -12.91], [5.986, 10.845, -12.911], [1.934, 1.992, -12.943], [5.9, 1.992, -12.942], [7.838, 6.602, -12.218], [7.838, 0.579, -12.179], [3.918, 3.867, -12.022], [7.837, 9.136, -12.023], [7.838, 3.489, -12.013], [3.917, 0.063, -12.031], [3.917, 7.858, -11.969], [3.919, 5.854, -10.559], [3.919, 9.815, -10.518], [3.919, 1.957, -10.521], [-0.001, 5.385, -10.252], [7.84, 10.777, -10.333], [7.84, 1.851, -10.13], [1.873, 9.876, -9.131], [5.965, 9.876, -9.132], [2.026, 5.83, -9.024], [5.814, 5.83, -9.025], [5.776, 1.958, -8.939], [2.063, 1.958, -8.938], [1.932, 7.884, -7.728], [5.908, 7.883, -7.728], [1.989, 11.728, -7.604], [5.851, 11.728, -7.604], [5.837, 3.925, -7.582], [2.003, 3.925, -7.581], [3.92, -0.007, -6.202], [3.92, 3.92, -6.183], [3.921, 7.854, -6.311], [-0.001, 0.006, -6.244], [-0.001, 3.92, -6.241], [-0.001, 7.84, -6.275], [3.921, 1.96, -4.852], [3.921, 5.881, -4.852], [3.921, 9.802, -4.852], [0.0, 1.96, -4.852], [0.0, 5.881, -4.852], [0.0, 9.802, -4.852], [5.881, 9.802, -3.465], [5.881, 1.96, -3.465], [5.881, 5.881, -3.465], [1.96, 9.802, -3.465], [1.96, 1.96, -3.465], [1.96, 5.881, -3.465], [5.881, 0.0, -2.079], [5.881, 3.921, -2.079], [5.881, 7.841, -2.079], [1.96, 0.0, -2.079], [1.96, 3.921, -2.079], [1.96, 7.841, -2.079], [0.0, 7.841, -0.693], [0.0, 0.0, -0.693], [0.0, 3.921, -0.693], [3.921, 7.841, -0.693], [3.921, 0.0, -0.693], [3.921, 3.921, -0.693], [0.0, 9.802, 0.693], [0.0, 1.96, 0.693], [0.0, 5.881, 0.693], [3.921, 9.802, 0.693], [3.921, 1.96, 0.693], [3.921, 5.881, 0.693], [1.96, 5.881, 2.079], [1.96, 9.802, 2.079], [1.96, 1.96, 2.079], [5.881, 5.881, 2.079], [5.881, 9.802, 2.079], [5.881, 1.96, 2.079], [1.96, 7.841, 3.465], [1.96, 0.0, 3.465], [1.96, 3.921, 3.465], [5.881, 7.841, 3.465], [5.881, 0.0, 3.465], [5.881, 3.921, 3.465], [3.921, 3.921, 4.852], [3.921, 7.841, 4.852], [3.921, 0.0, 4.852], [7.841, 3.921, 4.852], [7.841, 7.841, 4.852], [7.841, 0.0, 4.852], [3.92, 5.884, 6.201], [3.921, 9.802, 6.233], [3.918, 1.969, 6.247], [7.84, 5.877, 6.244], [7.842, 9.797, 6.29], [7.838, 1.958, 6.24], [1.981, 5.912, 7.603], [5.859, 5.916, 7.604], [1.955, 1.981, 7.667], [5.879, 1.983, 7.666], [5.842, 9.808, 7.67], [2.001, 9.805, 7.672], [2.122, 3.998, 9.051], [5.709, 4.001, 9.051], [5.762, 0.031, 9.08], [2.075, 11.791, 9.08], [5.748, 7.824, 9.062], [2.084, 7.818, 9.062], [7.835, 2.557, 9.384], [7.836, 7.017, 10.205], [3.916, 0.741, 10.676], [3.913, 3.432, 10.663], [3.914, 7.074, 10.725], [7.832, 0.551, 10.708], [7.833, 4.544, 10.762], [7.834, 9.407, 10.896], [5.651, 5.24, 11.462], [2.17, 5.241, 11.465], [1.886, 11.103, 11.558], [5.935, 11.104, 11.561], [5.9, 2.283, 11.641], [1.925, 2.282, 11.642], [5.798, 8.227, 11.688], [2.027, 8.227, 11.691], [7.831, 6.662, 13.049], [7.832, 3.824, 13.037], [3.91, 0.751, 13.068], [3.912, 9.669, 13.121], [3.911, 3.728, 13.084], [3.912, 6.73, 13.128], [7.832, 9.616, 13.181], [7.832, 0.812, 13.116], [1.952, 8.161, 14.468], [5.87, 8.161, 14.468], [1.956, 5.226, 14.426], [5.858, 11.117, 14.469], [5.866, 5.225, 14.426], [1.965, 11.116, 14.47], [5.893, 2.302, 14.432], [1.929, 2.301, 14.431], [7.832, 0.817, 15.833], [3.911, 0.824, 15.807], [7.832, 3.766, 15.787], [3.911, 3.759, 15.807], [7.832, 6.706, 15.805], [3.911, 6.702, 15.834], [7.832, 9.647, 15.87], [3.911, 9.643, 15.854], [5.877, 2.3, 17.199], [1.945, 2.3, 17.2], [5.883, 5.229, 17.198], [1.938, 5.229, 17.199], [5.872, 8.164, 17.235], [1.95, 8.164, 17.235], [5.86, 11.124, 17.232], [1.961, 11.124, 17.231], [3.911, 3.768, 18.576], [7.831, 3.752, 18.58], [3.911, 6.687, 18.597], [7.831, 6.712, 18.587], [3.911, 9.642, 18.612], [7.832, 9.651, 18.613], [3.911, 0.84, 18.591], [7.831, 0.81, 18.592], [5.884, 2.295, 19.959], [1.938, 2.295, 19.959], [5.895, 5.23, 19.965], [1.927, 5.23, 19.965], [5.882, 8.168, 19.997], [1.94, 8.168, 19.997], [5.872, 11.113, 19.991], [1.95, 11.113, 19.991], [3.911, 3.775, 21.324], [7.831, 3.762, 21.378], [3.911, 6.695, 21.348], [7.832, 6.693, 21.391], [3.91, 9.623, 21.386], [7.832, 9.648, 21.394], [3.911, 0.828, 21.335], [7.831, 0.825, 21.38]]}}, {"contact_face": "(011)", "contact_strains_percent": [1.4, -5.5], "area_angstrom2": 76.9, "formula": "Ge45Pd51Si51Ta18", "electron_barrier_eV": 0.8, "hole_barrier_eV": 0.23, "interface_energy_J_per_m2": -0.05, "rough_electron_barriers_at_the_semiconductors_upper_and_lower_faces_from_the_field_in_its_middle_eV": [0.75, 0.86], "depth_of_the_deepest_atom_whose_bonding_differs_from_the_bulks_angstrom": 4.2, "k_mesh": [4, 4, 1], "largest_force_eV_per_angstrom": 0.06, "relaxation_settled": true, "thickest_mixed_layer_angstrom": 3.8, "contact_atoms": 69, "contact_atoms_over_3.6_angstrom_from_the_semiconductors": 29, "structure_from_the_learned_potential": {"lattice_angstrom": [[3.921, 7.841, 0.0], [-7.841, 3.921, 0.0], [-2.881, 1.416, 39.26]], "species": ["Ta", "Ta", "Ta", "Ta", "Ta", "Ta", "Pd", "Si", "Pd", "Pd", "Pd", "Pd", "Si", "Pd", "Pd", "Pd", "Pd", "Pd", "Si", "Si", "Si", "Ge", "Pd", "Pd", "Pd", "Ge", "Ge", "Pd", "Ge", "Ge", "Si", "Si", "Si", "Si", "Si", "Ge", "Ge", "Ge", "Ge", "Ge", "Si", "Si", "Si", "Si", "Si", "Ge", "Ge", "Ge", "Ge", "Ge", "Si", "Si", "Si", "Si", "Si", "Ge", "Ge", "Ge", "Ge", "Ge", "Si", "Si", "Si", "Si", "Si", "Ge", "Ge", "Ge", "Ge", "Ge", "Si", "Si", "Si", "Si", "Si", "Ge", "Ge", "Ge", "Ge", "Ge", "Si", "Si", "Si", "Si", "Si", "Ge", "Ge", "Ge", "Ge", "Ge", "Si", "Si", "Si", "Si", "Si", "Ge", "Ge", "Ge", "Ge", "Ge", "Si", "Si", "Si", "Si", "Si", "Ge", "Ge", "Ge", "Ge", "Ge", "Pd", "Si", "Si", "Si", "Si", "Si", "Si", "Pd", "Pd", "Pd", "Pd", "Pd", "Pd", "Pd", "Pd", "Pd", "Pd", "Pd", "Pd", "Ta", "Ta", "Ta", "Ta", "Ta", "Ta", "Pd", "Pd", "Pd", "Pd", "Pd", "Pd", "Pd", "Pd", "Pd", "Pd", "Pd", "Pd", "Ta", "Ta", "Ta", "Ta", "Ta", "Ta", "Pd", "Pd", "Pd", "Pd", "Pd", "Pd", "Pd", "Pd", "Pd", "Pd", "Pd", "Pd"], "cartesian_positions_angstrom": [[-3.227, 4.985, -15.399], [-4.584, 2.355, -15.352], [1.268, 4.376, -15.294], [2.57, 6.985, -15.263], [0.035, 1.724, -15.26], [-2.051, 7.565, -15.209], [-3.105, 9.836, -14.098], [-4.565, 6.976, -14.094], [-1.164, 3.924, -14.087], [-5.538, 4.587, -14.07], [-2.42, 1.454, -14.059], [0.067, 6.46, -13.977], [-3.472, 3.509, -12.989], [2.351, 5.314, -12.853], [1.157, 2.824, -12.765], [-0.132, 0.382, -12.79], [-0.969, 8.764, -12.801], [-2.635, 5.941, -12.756], [1.583, 7.549, -12.457], [-5.943, 3.095, -12.212], [0.004, 4.826, -12.15], [-3.28, 8.238, -11.994], [-1.484, 2.879, -11.556], [-4.16, 2.765, -10.612], [-3.901, 10.355, -10.573], [0.195, 8.198, -10.631], [-3.786, 5.388, -10.466], [-5.114, 7.749, -10.365], [0.082, 1.247, -10.419], [-0.034, 5.86, -9.982], [-2.076, 1.98, -9.263], [-5.85, 5.817, -9.106], [-2.076, 9.956, -9.109], [2.162, 5.873, -9.02], [-2.074, 5.811, -8.845], [1.97, 7.893, -7.689], [-2.0, 7.921, -7.686], [-5.842, 7.816, -7.649], [-1.977, 3.805, -7.598], [-5.858, 3.94, -7.577], [-0.014, 7.857, -6.29], [-3.912, 3.904, -6.211], [-3.908, 7.84, -6.242], [-0.017, 0.029, -6.249], [0.012, 3.897, -6.265], [-3.921, 1.96, -4.852], [-3.921, 5.881, -4.852], [-3.921, 9.802, -4.852], [0.0, 1.96, -4.852], [0.0, 5.881, -4.852], [1.96, 5.881, -3.465], [-1.96, 1.96, -3.465], [-1.96, 5.881, -3.465], [-1.96, 9.802, -3.465], [-5.881, 5.881, -3.465], [1.96, 7.841, -2.079], [-1.96, 3.921, -2.079], [-1.96, 7.841, -2.079], [-5.881, 3.921, -2.079], [1.96, 3.921, -2.079], [-3.921, 7.841, -0.693], [0.0, 0.0, -0.693], [0.0, 3.921, -0.693], [0.0, 7.841, -0.693], [-3.921, 3.921, -0.693], [-3.921, 9.802, 0.693], [0.0, 1.96, 0.693], [0.0, 5.881, 0.693], [-3.921, 1.96, 0.693], [-3.921, 5.881, 0.693], [-1.96, 5.881, 2.079], [-1.96, 9.802, 2.079], [-5.881, 5.881, 2.079], [1.96, 5.881, 2.079], [-1.96, 1.96, 2.079], [-1.96, 7.841, 3.465], [-5.881, 3.921, 3.465], [1.96, 3.921, 3.465], [1.96, 7.841, 3.465], [-1.96, 3.921, 3.465], [0.0, 3.921, 4.852], [0.0, 7.841, 4.852], [-3.921, 3.921, 4.852], [-3.921, 7.841, 4.852], [0.0, 0.0, 4.852], [-0.004, 5.87, 6.252], [-3.921, 1.95, 6.253], [-3.914, 5.881, 6.228], [-3.923, 9.801, 6.246], [-0.0, 1.976, 6.245], [-5.868, 5.951, 7.614], [-1.975, 5.816, 7.639], [-1.968, 9.772, 7.646], [1.959, 5.877, 7.646], [-1.956, 1.97, 7.654], [-5.859, 3.979, 8.924], [-2.03, 7.757, 9.007], [2.0, 7.842, 9.023], [-5.855, 7.87, 9.096], [-2.009, 3.889, 9.114], [-0.022, 7.864, 10.307], [-3.827, 11.718, 10.363], [0.006, 3.895, 10.493], [-4.046, 4.035, 10.519], [-3.923, 7.726, 10.581], [-0.582, 9.788, 11.635], [-3.19, 9.768, 11.654], [0.084, 5.989, 11.764], [0.086, 1.859, 11.825], [-2.468, 5.551, 11.963], [-4.873, 5.983, 12.046], [-3.36, 1.805, 13.763], [-4.189, 10.303, 13.766], [-5.423, 7.617, 13.785], [-6.53, 5.126, 13.823], [-0.907, 6.994, 13.886], [-2.109, 4.287, 13.953], [1.341, 5.861, 14.035], [-1.155, 0.756, 14.083], [-1.848, 9.173, 14.192], [-3.203, 6.542, 14.353], [-4.467, 3.939, 14.389], [0.082, 3.288, 14.434], [0.351, 8.079, 15.588], [-6.915, 3.502, 15.595], [-4.298, 8.761, 15.61], [-0.999, 5.481, 15.717], [-2.329, 2.783, 15.748], [-5.579, 6.152, 15.764], [-2.15, 7.701, 16.823], [2.427, 7.032, 16.817], [-4.783, 2.416, 16.847], [1.135, 4.438, 16.887], [-0.188, 1.748, 16.902], [-3.444, 5.052, 16.918], [-4.527, 7.273, 18.04], [-1.273, 3.959, 18.044], [-5.867, 4.587, 18.036], [-2.612, 1.334, 18.059], [-3.259, 9.867, 18.005], [0.025, 6.626, 18.019], [-2.382, 6.169, 19.229], [0.888, 2.885, 19.222], [-3.704, 3.536, 19.243], [-0.445, 0.265, 19.251], [-1.099, 8.783, 19.239], [2.181, 5.532, 19.225], [-0.217, 5.078, 20.402], [-4.789, 5.726, 20.398], [-1.536, 2.46, 20.428], [-6.12, 3.103, 20.436], [1.072, 7.684, 20.455], [-3.49, 8.355, 20.424], [1.944, 4.011, 21.571], [-2.617, 4.653, 21.6], [0.628, 1.378, 21.584], [-3.961, 2.023, 21.622], [3.22, 6.592, 21.636], [-1.318, 7.27, 21.604], [-3.729, 6.858, 22.79], [-0.455, 3.589, 22.823], [-5.021, 4.211, 22.78], [-1.792, 0.972, 22.825], [-2.478, 9.42, 22.885], [0.798, 6.153, 22.88]]}, "structure_relaxed_in_r2scan": {"lattice_angstrom": [[3.921, 7.841, 0.0], [-7.841, 3.921, 0.0], [-2.887, 1.41, 39.271]], "species": ["Ta", "Ta", "Ta", "Ta", "Ta", "Ta", "Pd", "Si", "Pd", "Pd", "Pd", "Pd", "Si", "Pd", "Pd", "Pd", "Pd", "Pd", "Si", "Si", "Si", "Ge", "Pd", "Pd", "Pd", "Ge", "Ge", "Pd", "Ge", "Ge", "Si", "Si", "Si", "Si", "Si", "Ge", "Ge", "Ge", "Ge", "Ge", "Si", "Si", "Si", "Si", "Si", "Ge", "Ge", "Ge", "Ge", "Ge", "Si", "Si", "Si", "Si", "Si", "Ge", "Ge", "Ge", "Ge", "Ge", "Si", "Si", "Si", "Si", "Si", "Ge", "Ge", "Ge", "Ge", "Ge", "Si", "Si", "Si", "Si", "Si", "Ge", "Ge", "Ge", "Ge", "Ge", "Si", "Si", "Si", "Si", "Si", "Ge", "Ge", "Ge", "Ge", "Ge", "Si", "Si", "Si", "Si", "Si", "Ge", "Ge", "Ge", "Ge", "Ge", "Si", "Si", "Si", "Si", "Si", "Ge", "Ge", "Ge", "Ge", "Ge", "Pd", "Si", "Si", "Si", "Si", "Si", "Si", "Pd", "Pd", "Pd", "Pd", "Pd", "Pd", "Pd", "Pd", "Pd", "Pd", "Pd", "Pd", "Ta", "Ta", "Ta", "Ta", "Ta", "Ta", "Pd", "Pd", "Pd", "Pd", "Pd", "Pd", "Pd", "Pd", "Pd", "Pd", "Pd", "Pd", "Ta", "Ta", "Ta", "Ta", "Ta", "Ta", "Pd", "Pd", "Pd", "Pd", "Pd", "Pd", "Pd", "Pd", "Pd", "Pd", "Pd", "Pd"], "cartesian_positions_angstrom": [[-3.224, 5.012, -15.385], [-4.582, 2.375, -15.358], [1.248, 4.38, -15.308], [2.571, 6.996, -15.254], [0.021, 1.75, -15.24], [-2.038, 7.594, -15.216], [-3.106, 9.841, -14.097], [-4.577, 6.983, -14.106], [-1.182, 3.922, -14.087], [-5.542, 4.608, -14.083], [-2.435, 1.445, -14.068], [0.046, 6.457, -13.959], [-3.478, 3.5, -12.978], [2.366, 5.273, -12.877], [1.152, 2.826, -12.741], [-0.12, 0.398, -12.818], [-0.974, 8.78, -12.804], [-2.684, 5.902, -12.751], [1.609, 7.528, -12.478], [-5.941, 3.132, -12.243], [-0.018, 4.824, -12.152], [-3.264, 8.19, -11.966], [-1.505, 2.906, -11.524], [-4.186, 2.738, -10.618], [-3.889, 10.37, -10.581], [0.194, 8.166, -10.677], [-3.784, 5.362, -10.445], [-5.091, 7.76, -10.334], [0.075, 1.265, -10.422], [-0.0, 5.83, -9.975], [-2.101, 2.021, -9.246], [-5.839, 5.806, -9.103], [-2.083, 9.956, -9.073], [2.184, 5.872, -8.986], [-2.058, 5.804, -8.84], [1.968, 7.908, -7.699], [-1.993, 7.921, -7.688], [-5.831, 7.818, -7.63], [-1.98, 3.811, -7.577], [-5.86, 3.945, -7.557], [-0.01, 7.856, -6.285], [-3.912, 3.904, -6.191], [-3.898, 7.835, -6.23], [-0.018, 0.033, -6.242], [0.011, 3.899, -6.252], [-3.921, 1.96, -4.852], [-3.921, 5.881, -4.852], [-3.921, 9.802, -4.852], [0.0, 1.96, -4.852], [0.0, 5.881, -4.852], [1.96, 5.881, -3.465], [-1.96, 1.96, -3.465], [-1.96, 5.881, -3.465], [-1.96, 9.802, -3.465], [-5.881, 5.881, -3.465], [1.96, 7.841, -2.079], [-1.96, 3.921, -2.079], [-1.96, 7.841, -2.079], [-5.881, 3.921, -2.079], [1.96, 3.921, -2.079], [-3.921, 7.841, -0.693], [0.0, 0.0, -0.693], [0.0, 3.921, -0.693], [0.0, 7.841, -0.693], [-3.921, 3.921, -0.693], [-3.921, 9.802, 0.693], [0.0, 1.96, 0.693], [0.0, 5.881, 0.693], [-3.921, 1.96, 0.693], [-3.921, 5.881, 0.693], [-1.96, 5.881, 2.079], [-1.96, 9.802, 2.079], [-5.881, 5.881, 2.079], [1.96, 5.881, 2.079], [-1.96, 1.96, 2.079], [-1.96, 7.841, 3.465], [-5.881, 3.921, 3.465], [1.96, 3.921, 3.465], [1.96, 7.841, 3.465], [-1.96, 3.921, 3.465], [0.0, 3.921, 4.852], [0.0, 7.841, 4.852], [-3.921, 3.921, 4.852], [-3.921, 7.841, 4.852], [0.0, 0.0, 4.852], [-0.003, 5.872, 6.244], [-3.913, 1.948, 6.25], [-3.906, 5.881, 6.217], [-3.92, 9.804, 6.236], [0.002, 1.978, 6.239], [-5.858, 5.946, 7.591], [-1.969, 5.828, 7.624], [-1.965, 9.776, 7.629], [1.965, 5.892, 7.626], [-1.946, 1.968, 7.646], [-5.845, 3.981, 8.9], [-2.029, 7.765, 8.999], [2.003, 7.846, 9.012], [-5.837, 7.874, 9.05], [-1.998, 3.898, 9.091], [-0.018, 7.866, 10.29], [-3.814, 11.747, 10.332], [0.034, 3.901, 10.436], [-4.029, 4.046, 10.487], [-3.927, 7.769, 10.561], [-0.563, 9.805, 11.61], [-3.194, 9.809, 11.64], [0.064, 5.971, 11.72], [0.171, 1.894, 11.766], [-2.451, 5.584, 11.986], [-4.848, 6.002, 12.052], [-3.396, 1.784, 13.773], [-4.19, 10.294, 13.771], [-5.426, 7.625, 13.782], [-6.565, 5.113, 13.828], [-0.905, 7.006, 13.888], [-2.115, 4.305, 13.982], [1.331, 5.848, 14.007], [-1.161, 0.746, 14.07], [-1.851, 9.16, 14.228], [-3.208, 6.539, 14.37], [-4.471, 3.93, 14.372], [0.075, 3.273, 14.425], [0.366, 8.059, 15.604], [-6.921, 3.502, 15.607], [-4.309, 8.756, 15.621], [-0.993, 5.488, 15.73], [-2.342, 2.784, 15.756], [-5.597, 6.146, 15.76], [-2.142, 7.715, 16.823], [2.424, 7.036, 16.854], [-4.788, 2.418, 16.858], [1.121, 4.424, 16.892], [-0.194, 1.761, 16.918], [-3.454, 5.059, 16.933], [-4.541, 7.272, 18.037], [-1.287, 3.963, 18.051], [-5.873, 4.592, 18.034], [-2.622, 1.334, 18.068], [-3.266, 9.858, 18.004], [0.018, 6.621, 18.02], [-2.396, 6.169, 19.24], [0.874, 2.889, 19.242], [-3.715, 3.541, 19.265], [-0.455, 0.266, 19.27], [-1.105, 8.786, 19.257], [2.174, 5.541, 19.246], [-0.226, 5.084, 20.415], [-4.797, 5.73, 20.412], [-1.546, 2.456, 20.437], [-6.126, 3.104, 20.446], [1.063, 7.692, 20.466], [-3.5, 8.361, 20.425], [1.941, 4.02, 21.579], [-2.619, 4.658, 21.601], [0.621, 1.383, 21.6], [-3.965, 2.024, 21.632], [3.214, 6.592, 21.642], [-1.323, 7.264, 21.609], [-3.734, 6.872, 22.808], [-0.458, 3.601, 22.854], [-5.036, 4.221, 22.803], [-1.797, 0.972, 22.851], [-2.483, 9.419, 22.905], [0.787, 6.157, 22.919]]}}, {"contact_face": "(010)", "contact_strains_percent": [3.8, 1.4], "area_angstrom2": 76.9, "formula": "Ge45Pd45Si49Ta18", "electron_barrier_eV": 0.72, "hole_barrier_eV": 0.31, "interface_energy_J_per_m2": 0.35, "k_mesh": [4, 4, 1], "largest_force_eV_per_angstrom": 0.076, "relaxation_settled": true, "thickest_mixed_layer_angstrom": 2.5, "contact_atoms": 63, "contact_atoms_over_3.6_angstrom_from_the_semiconductors": 21, "structure_from_the_learned_potential": {"lattice_angstrom": [[3.921, 7.841, 0.0], [-7.841, 3.921, 0.0], [-0.491, 4.529, 38.115]], "species": ["Ta", "Ta", "Ta", "Pd", "Pd", "Pd", "Pd", "Pd", "Pd", "Si", "Si", "Si", "Ge", "Si", "Pd", "Pd", "Pd", "Ta", "Pd", "Pd", "Pd", "Ge", "Ge", "Pd", "Ge", "Ge", "Si", "Si", "Si", "Si", "Si", "Ge", "Ge", "Ge", "Ge", "Ge", "Si", "Si", "Si", "Si", "Si", "Ge", "Ge", "Ge", "Ge", "Ge", "Si", "Si", "Si", "Si", "Si", "Ge", "Ge", "Ge", "Ge", "Ge", "Si", "Si", "Si", "Si", "Si", "Ge", "Ge", "Ge", "Ge", "Ge", "Si", "Si", "Si", "Si", "Si", "Ge", "Ge", "Ge", "Ge", "Ge", "Si", "Si", "Si", "Si", "Si", "Ge", "Ge", "Ge", "Ge", "Ge", "Si", "Si", "Si", "Si", "Si", "Ge", "Ge", "Ge", "Ge", "Ge", "Si", "Si", "Si", "Si", "Si", "Ge", "Ge", "Ge", "Ge", "Ge", "Pd", "Si", "Si", "Pd", "Pd", "Pd", "Pd", "Si", "Pd", "Pd", "Ta", "Pd", "Ta", "Si", "Si", "Pd", "Ta", "Pd", "Pd", "Ta", "Pd", "Ta", "Pd", "Pd", "Ta", "Ta", "Ta", "Pd", "Pd", "Pd", "Pd", "Pd", "Pd", "Ta", "Ta", "Ta", "Pd", "Pd", "Pd", "Pd", "Pd", "Pd", "Ta", "Ta", "Ta", "Pd", "Pd", "Pd", "Pd", "Pd", "Pd"], "cartesian_positions_angstrom": [[-1.951, 4.148, -14.242], [0.702, 2.749, -14.196], [-4.571, 5.46, -14.208], [0.64, 9.446, -14.2], [-1.869, 10.589, -14.178], [3.355, 7.983, -14.154], [-0.6, 6.758, -14.131], [-3.156, 8.053, -14.147], [1.99, 5.467, -13.99], [1.339, 7.583, -12.942], [-3.754, 9.956, -12.825], [-6.459, 4.508, -12.522], [-5.176, 7.39, -12.409], [-0.124, 4.56, -12.385], [-1.286, 2.211, -12.358], [-3.982, 3.651, -12.266], [-2.496, 6.134, -12.238], [-1.112, 8.716, -12.183], [-3.548, 8.475, -10.877], [-3.711, 11.177, -10.7], [1.371, 7.979, -10.626], [-0.353, 6.23, -10.566], [-3.848, 5.241, -10.334], [1.351, 4.139, -10.348], [-0.052, 1.881, -10.262], [-3.902, 2.313, -10.193], [2.404, 6.056, -9.382], [-2.153, 9.768, -9.219], [-5.811, 5.874, -9.058], [-2.004, 5.832, -8.911], [-1.966, 2.02, -8.827], [2.022, 3.998, -7.735], [-5.928, 3.867, -7.68], [-2.013, 7.886, -7.669], [1.936, 7.775, -7.636], [-1.903, 3.957, -7.461], [-0.037, 7.827, -6.27], [-3.959, 3.913, -6.238], [-3.923, 7.858, -6.258], [-0.012, -0.004, -6.251], [0.107, 3.934, -6.231], [-3.921, 1.96, -4.852], [-3.921, 5.881, -4.852], [-3.921, 9.802, -4.852], [0.0, 1.96, -4.852], [0.0, 5.881, -4.852], [1.96, 5.881, -3.465], [-1.96, 1.96, -3.465], [-1.96, 5.881, -3.465], [-1.96, 9.802, -3.465], [-5.881, 5.881, -3.465], [1.96, 7.841, -2.079], [-1.96, 3.921, -2.079], [-1.96, 7.841, -2.079], [-5.881, 3.921, -2.079], [1.96, 3.921, -2.079], [-3.921, 7.841, -0.693], [0.0, 0.0, -0.693], [0.0, 3.921, -0.693], [0.0, 7.841, -0.693], [-3.921, 3.921, -0.693], [-3.921, 9.802, 0.693], [0.0, 1.96, 0.693], [0.0, 5.881, 0.693], [-3.921, 1.96, 0.693], [-3.921, 5.881, 0.693], [-1.96, 5.881, 2.079], [-1.96, 9.802, 2.079], [-5.881, 5.881, 2.079], [1.96, 5.881, 2.079], [-1.96, 1.96, 2.079], [-1.96, 7.841, 3.465], [-5.881, 3.921, 3.465], [1.96, 3.921, 3.465], [1.96, 7.841, 3.465], [-1.96, 3.921, 3.465], [0.0, 3.921, 4.852], [0.0, 7.841, 4.852], [-3.921, 3.921, 4.852], [-3.921, 7.841, 4.852], [0.0, 0.0, 4.852], [0.015, 5.88, 6.256], [-3.926, 1.961, 6.253], [-3.933, 5.874, 6.236], [-3.909, 9.798, 6.249], [-0.01, 1.964, 6.226], [-5.906, 5.867, 7.619], [-1.972, 5.86, 7.621], [-1.955, 1.977, 7.629], [1.988, 5.876, 7.66], [-1.961, 9.808, 7.666], [-1.987, 7.801, 9.015], [2.027, 7.872, 9.024], [-5.885, 7.803, 9.028], [-1.969, 3.922, 9.04], [-5.913, 3.948, 9.054], [0.025, 7.774, 10.32], [-3.937, 7.801, 10.441], [-0.004, 3.934, 10.452], [-3.953, 4.013, 10.463], [0.012, 0.054, 10.533], [-0.153, 9.732, 11.606], [0.446, 5.937, 11.772], [-4.126, 9.779, 11.811], [0.133, 2.046, 11.96], [-3.662, 5.954, 11.987], [-1.583, 4.66, 12.536], [-2.213, 2.117, 13.022], [-2.132, 9.202, 13.048], [-5.074, 3.986, 13.058], [-5.682, 6.687, 13.411], [2.056, 5.605, 13.639], [-2.101, 7.032, 14.217], [-0.194, 5.44, 14.419], [-0.353, 9.425, 14.537], [-3.189, 10.691, 14.609], [-0.419, 2.722, 14.639], [2.13, 8.119, 14.651], [-2.99, 4.117, 14.727], [-4.26, 8.072, 14.836], [-5.781, 5.119, 15.159], [1.557, 3.442, 16.351], [0.189, 7.337, 16.378], [-3.716, 6.047, 16.415], [-4.973, 3.39, 16.523], [-2.343, 8.691, 16.511], [-2.386, 2.196, 16.535], [2.813, 6.073, 16.527], [0.164, 0.855, 16.555], [-1.103, 4.726, 16.544], [-3.077, 4.107, 18.39], [-5.661, 5.422, 18.343], [-0.431, 2.81, 18.377], [-0.434, 9.26, 18.362], [-3.072, 10.589, 18.354], [2.122, 7.981, 18.352], [-1.737, 6.721, 18.337], [-4.345, 8.028, 18.34], [0.884, 5.407, 18.321], [-2.395, 8.656, 20.211], [2.815, 6.061, 20.196], [0.204, 7.337, 20.215], [-3.712, 6.035, 20.222], [1.504, 3.409, 20.209], [-1.11, 4.719, 20.217], [-5.008, 3.441, 20.199], [0.213, 0.842, 20.187], [-2.389, 2.157, 20.207], [-5.671, 5.354, 22.02], [-0.453, 2.748, 22.049], [-3.071, 4.075, 22.054], [-3.062, 10.62, 22.071], [2.161, 8.024, 22.094], [-0.436, 9.292, 22.099], [-4.36, 8.057, 22.04], [0.874, 5.387, 22.06], [-1.738, 6.707, 22.097]]}, "structure_relaxed_in_r2scan": {"lattice_angstrom": [[3.921, 7.841, 0.0], [-7.841, 3.921, 0.0], [-0.384, 4.485, 38.099]], "species": ["Ta", "Ta", "Ta", "Pd", "Pd", "Pd", "Pd", "Pd", "Pd", "Si", "Si", "Si", "Ge", "Si", "Pd", "Pd", "Pd", "Ta", "Pd", "Pd", "Pd", "Ge", "Ge", "Pd", "Ge", "Ge", "Si", "Si", "Si", "Si", "Si", "Ge", "Ge", "Ge", "Ge", "Ge", "Si", "Si", "Si", "Si", "Si", "Ge", "Ge", "Ge", "Ge", "Ge", "Si", "Si", "Si", "Si", "Si", "Ge", "Ge", "Ge", "Ge", "Ge", "Si", "Si", "Si", "Si", "Si", "Ge", "Ge", "Ge", "Ge", "Ge", "Si", "Si", "Si", "Si", "Si", "Ge", "Ge", "Ge", "Ge", "Ge", "Si", "Si", "Si", "Si", "Si", "Ge", "Ge", "Ge", "Ge", "Ge", "Si", "Si", "Si", "Si", "Si", "Ge", "Ge", "Ge", "Ge", "Ge", "Si", "Si", "Si", "Si", "Si", "Ge", "Ge", "Ge", "Ge", "Ge", "Pd", "Si", "Si", "Pd", "Pd", "Pd", "Pd", "Si", "Pd", "Pd", "Ta", "Pd", "Ta", "Si", "Si", "Pd", "Ta", "Pd", "Pd", "Ta", "Pd", "Ta", "Pd", "Pd", "Ta", "Ta", "Ta", "Pd", "Pd", "Pd", "Pd", "Pd", "Pd", "Ta", "Ta", "Ta", "Pd", "Pd", "Pd", "Pd", "Pd", "Pd", "Ta", "Ta", "Ta", "Pd", "Pd", "Pd", "Pd", "Pd", "Pd"], "cartesian_positions_angstrom": [[-2.185, 4.228, -14.354], [0.604, 2.922, -13.958], [-4.715, 5.534, -14.24], [0.469, 9.574, -14.223], [-1.991, 10.731, -14.236], [3.284, 8.117, -14.071], [-0.736, 6.86, -14.135], [-3.227, 8.168, -14.238], [1.902, 5.597, -13.965], [1.2, 7.73, -12.961], [-3.808, 10.005, -12.818], [-6.516, 4.591, -12.488], [-5.015, 7.405, -12.456], [-0.73, 4.708, -12.375], [-1.533, 2.287, -12.294], [-4.164, 3.75, -12.19], [-2.709, 6.26, -12.244], [-1.228, 8.827, -12.078], [-3.717, 8.598, -10.72], [-3.592, 11.244, -10.705], [1.418, 7.857, -10.598], [-0.682, 6.519, -10.639], [-3.893, 5.357, -10.25], [1.292, 4.928, -11.206], [0.077, 2.029, -10.434], [-3.857, 2.305, -10.191], [2.408, 5.827, -9.265], [-2.122, 9.666, -9.184], [-5.853, 5.901, -9.013], [-2.031, 5.832, -8.816], [-1.858, 1.994, -8.922], [2.042, 3.986, -7.67], [-5.924, 3.848, -7.728], [-1.992, 7.866, -7.578], [1.988, 7.731, -7.703], [-1.863, 3.895, -7.476], [0.02, 7.824, -6.269], [-3.943, 3.9, -6.262], [-3.917, 7.852, -6.2], [0.011, -0.014, -6.26], [0.113, 3.927, -6.202], [-3.921, 1.96, -4.852], [-3.921, 5.881, -4.852], [-3.921, 9.802, -4.852], [0.0, 1.96, -4.852], [0.0, 5.881, -4.852], [1.96, 5.881, -3.465], [-1.96, 1.96, -3.465], [-1.96, 5.881, -3.465], [-1.96, 9.802, -3.465], [-5.881, 5.881, -3.465], [1.96, 7.841, -2.079], [-1.96, 3.921, -2.079], [-1.96, 7.841, -2.079], [-5.881, 3.921, -2.079], [1.96, 3.921, -2.079], [-3.921, 7.841, -0.693], [0.0, 0.0, -0.693], [0.0, 3.921, -0.693], [0.0, 7.841, -0.693], [-3.921, 3.921, -0.693], [-3.921, 9.802, 0.693], [0.0, 1.96, 0.693], [0.0, 5.881, 0.693], [-3.921, 1.96, 0.693], [-3.921, 5.881, 0.693], [-1.96, 5.881, 2.079], [-1.96, 9.802, 2.079], [-5.881, 5.881, 2.079], [1.96, 5.881, 2.079], [-1.96, 1.96, 2.079], [-1.96, 7.841, 3.465], [-5.881, 3.921, 3.465], [1.96, 3.921, 3.465], [1.96, 7.841, 3.465], [-1.96, 3.921, 3.465], [0.0, 3.921, 4.852], [0.0, 7.841, 4.852], [-3.921, 3.921, 4.852], [-3.921, 7.841, 4.852], [0.0, 0.0, 4.852], [0.029, 5.879, 6.252], [-3.921, 1.957, 6.255], [-3.918, 5.874, 6.231], [-3.908, 9.793, 6.25], [-0.004, 1.958, 6.212], [-5.9, 5.849, 7.59], [-1.952, 5.845, 7.606], [-1.938, 1.952, 7.618], [1.993, 5.864, 7.671], [-1.961, 9.769, 7.662], [-1.967, 7.764, 9.026], [2.026, 7.863, 9.041], [-5.875, 7.767, 9.008], [-1.933, 3.901, 9.009], [-5.911, 3.923, 9.013], [0.032, 7.761, 10.371], [-3.929, 7.683, 10.425], [0.016, 3.904, 10.444], [-3.938, 3.98, 10.364], [0.035, 0.029, 10.525], [-0.145, 9.769, 11.633], [0.532, 5.902, 11.763], [-4.073, 9.689, 11.714], [0.179, 2.022, 11.955], [-3.684, 5.792, 11.957], [-1.509, 4.701, 12.629], [-2.184, 2.172, 13.02], [-2.209, 9.178, 13.171], [-5.176, 3.976, 13.064], [-5.7, 6.725, 13.425], [2.201, 5.654, 13.626], [-2.014, 7.024, 14.343], [-0.042, 5.55, 14.366], [-0.328, 9.505, 14.474], [-3.214, 10.761, 14.657], [-0.395, 2.744, 14.659], [2.109, 8.175, 14.643], [-3.087, 4.23, 14.652], [-4.226, 8.07, 14.837], [-5.858, 5.147, 15.148], [1.548, 3.539, 16.308], [0.159, 7.41, 16.379], [-3.78, 6.101, 16.4], [-5.005, 3.451, 16.512], [-2.347, 8.758, 16.48], [-2.429, 2.282, 16.497], [2.767, 6.11, 16.518], [0.104, 0.918, 16.569], [-1.112, 4.817, 16.416], [-3.084, 4.168, 18.346], [-5.693, 5.506, 18.341], [-0.463, 2.903, 18.332], [-0.47, 9.307, 18.348], [-3.122, 10.627, 18.346], [2.071, 8.022, 18.325], [-1.772, 6.775, 18.291], [-4.39, 8.08, 18.356], [0.833, 5.457, 18.285], [-2.396, 8.693, 20.198], [2.754, 6.146, 20.182], [0.155, 7.404, 20.2], [-3.701, 6.061, 20.219], [1.423, 3.468, 20.208], [-1.146, 4.786, 20.202], [-5.005, 3.496, 20.182], [0.159, 0.921, 20.169], [-2.415, 2.232, 20.176], [-5.684, 5.41, 21.952], [-0.514, 2.827, 22.064], [-3.077, 4.113, 22.068], [-3.095, 10.66, 21.996], [2.096, 8.103, 22.096], [-0.444, 9.346, 22.115], [-4.413, 8.112, 21.92], [0.821, 5.518, 22.062], [-1.713, 6.751, 22.139]]}}], "notes_on_the_results": {"notes": ["in all of its cells the two crystals have mixed, so the interface isn't abrupt: the barrier there is that of the mixed layer found, and not of the contact's own crystal and face, and the interface energy includes the heat of that reaction, as far as this thin cell and short search let it go", "the search could add or remove atoms at the chemical potentials given, as if from a reservoir, and the interface energy includes what that gained; had the two crystals been their only source, with pure elements left over, the same cells would give 0.63 J/m², or less if those elements reacted in turn"]}, "run_times": ["structure search with the learned potential PET-MAD, 8 runs (93 to 201 atoms): 556 to 1,247 s each on 16 vCPUs (AMD EPYC, Intel Xeon).", "r²SCAN relaxation in our DFT code, 4 runs (93 to 193 atoms): 154 to 402 s each on 16 vCPUs (AMD EPYC).", "r²SCAN single point in our DFT code (93 atoms): 557 s on 16 vCPUs (Intel Xeon).", "r²SCAN single point in our DFT code, 2 runs (165 to 193 atoms): 225 to 309 s each on 60 vCPUs (Intel Xeon).", "r²SCAN single point in our DFT code (157 atoms): 394 s on 16 vCPUs (AMD EPYC)."]}